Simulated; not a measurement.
{"formula": "C12H16O7", "space_group": "P-1", "property": "Bader charges", "method": {"name": "r²SCAN+rVV10, with Bader's analysis of the density", "program": "our DFT code", "known_error": "In our tests on over 100 crystals, our DFT code's and VASP's mean charges of an element differed by 0.01 e in the median, and by about 0.3 e at most, in perchlorates, where our DFT code's match a calculation with all the electrons."}, "notes": ["Sites are numbered by element in the order of the structure's list, and are given only where an element's atoms differ by 0.05 e or more.", "A Bader charge is not an oxidation state: in a salt it's usually smaller, and in an alloy it also counts how the atoms share the space.", "Our own script averages the atoms' charges, and gives any maximum of the density on a bond between two like atoms of a non-metal or metalloid to those atoms.", "The remaining notes are on the crystal's structure and ground state.", "In a crystal of molecules, the gap in r²SCAN+rVV10 was typically 35 to 45% narrower than by G₀W₀ in our tests."], "structure": {"cell": {"a": 8.037, "b": 8.669, "c": 10.052, "alpha": 69.32, "beta": 77.13, "gamma": 68.93}, "sites": [["C", "2i", 0.048, 0.2214, 0.0566], ["C", "2i", 0.0502, 0.9236, 0.712], ["C", "2i", 0.0866, 0.7138, 0.0501], ["C", "2i", 0.1422, 0.7251, 0.753], ["C", "2i", 0.1816, 0.647, 0.6321], ["C", "2i", 0.1785, 0.0311, 0.6492], ["C", "2i", 0.2369, 0.2108, 0.9901], ["C", "2i", 0.2683, 0.2313, 0.4414], ["C", "2i", 0.2767, 0.6987, 0.9736], ["C", "2i", 0.3109, 0.6748, 0.3931], ["C", "2i", 0.3106, 0.6674, 0.8307], ["C", "2i", 0.4196, 0.7804, 0.2835], ["H", "2i", 0.0455, 0.041, 0.364], ["H", "2i", 0.0495, 0.8031, 0.1133], ["H", "2i", 0.077, 0.5882, 0.1216], ["H", "2i", 0.1854, 0.6898, 0.3574], ["H", "2i", 0.2388, 0.3366, 0.9145], ["H", "2i", 0.2296, 0.2938, 0.3336], ["H", "2i", 0.2844, 0.1167, 0.9306], ["H", "2i", 0.248, 0.3269, 0.4951], ["H", "2i", 0.3247, 0.1738, 0.0722], ["H", "2i", 0.3035, 0.8221, 0.9474], ["H", "2i", 0.3482, 0.9186, 0.2617], ["H", "2i", 0.3782, 0.5993, 0.0405], ["H", "2i", 0.3855, 0.5371, 0.4253], ["H", "2i", 0.407, 0.1479, 0.4402], ["H", "2i", 0.4434, 0.7481, 0.1841], ["H", "2i", 0.4513, 0.2457, 0.6817], ["O", "2i", 0.0396, 0.0535, 0.1551], ["O", "2i", 0.0073, 0.6675, 0.8548], ["O", "2i", 0.1444, 0.5204, 0.6412], ["O", "2i", 0.1493, 0.1277, 0.5153], ["O", "2i", 0.2647, 0.7362, 0.5183], ["O", "2i", 0.2924, 0.0279, 0.7118], ["O", "2i", 0.4582, 0.6008, 0.7776]], "relaxed_in": "r²SCAN+rVV10", "starting_structure": "a measured one from the Crystallography Open Database"}, "values": {"mean_charges_e": {"C": 0.59, "H": 0.06, "O": -1.15}, "charges_of_unlike_sites_e": {"C1": 0.91, "C2": 0.52, "C3": 0.01, "C4": 0.49, "C5": 1.72, "C6": 1.68, "C7": -0.01, "C8": 0.39, "C9": -0.05, "C10": 0.41, "C11": 1.04, "C12": 0.0, "H1": 0.09, "H2": 0.06, "H3": 0.06, "H4": 0.05, "H5": 0.05, "H6": 0.07, "H7": 0.06, "H8": 0.09, "H9": 0.03, "H10": 0.08, "H11": 0.02, "H12": 0.08, "H13": 0.06, "H14": 0.07, "H15": 0.03, "H16": 0.05, "O1": -1.08, "O2": -1.08, "O3": -1.21, "O4": -1.15, "O5": -1.15, "O6": -1.22, "O7": -1.19}, "mean_basin_volumes_Å3": {"C": 7.2, "H": 6.5, "O": 15.2}}, "ground_state": {"method": "r²SCAN+rVV10", "program": "our DFT code", "energy_above_hull_meV_per_atom": 227, "magnetic_order": "none"}, "notes_on_the_results": {"notes": ["The basins leave out 2% of the cell, where the density is under 0.001 electrons per bohr³.", "The remaining notes are on the crystal's structure and ground state.", "Its volume ends 11% smaller than in the measured structure from which it began. The calculation leaves out thermal and zero-point expansion."]}, "run_times": {"this_property": ["Our DFT code, r²SCAN+rVV10 single point with Bader charges (70 atoms, 80 k-points): 27 s on 16 vCPUs (AMD EPYC)."]}}